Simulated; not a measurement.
{"series": "Br on the dangling bonds in a stack of HfO₂/SiO₂ on Si₀.₇₅Ge₀.₂₅(001)", "what_changes": "the site", "about": "These values are gathered from the members' own records, and the series may have further members that aren't given here. A pair of members is compared in the methods that have both. The methods disagree on it if two put it in opposite orders, each by more than any stated margin, and it's otherwise too close to tell if one is within that margin. Signs are counted likewise. A percentage is null where the mean size is within the margin. Agreement between methods doesn't show that they're right.", "quantities": [{"quantity": "the binding energy against the free atoms or radicals, in eV, with the Fermi level at mid-gap in Si₀.₇₅Ge₀.₂₅", "methods_and_checks": ["Plane-wave PAW DFT, with waves that fade out about a cutoff of 510 eV and end at 561, the one k-point (¼, ¼, ¼) and 0.01 eV of Gaussian smearing. The meta-GGA r²SCAN and the screened hybrid HSE06 each relaxed all the atoms, at a fixed lattice. The learned potential PET-MAD proposed the forms. Each defect is in its lowest held charge, and a group such as OH is whole unless a note says otherwise. A layer's band edges are calculated apart, in the same functional on a k-mesh, and lined up by the potential at its inner atoms. They are the bulk material's, and lack a thin layer's confinement, though a monolayer's are those of the lone sheet. A crystal's have r²SCAN's shift from spin–orbit coupling, which nothing else has, and a glass's lie in the tails of its bands. Against 10 measured activation energies of H₂'s reaction with dangling bonds and of the H's loss, with zero-point terms, HSE06 was 0.35 eV off on average (16% of their size). That missed our marks, but beat predicting no change between like cases. The others' mean misses were: HISS 0.36 eV (17%), r²SCAN 0.39 eV (18%). At the Si and Ge of a channel, its barriers counted from H₂ in the gas were on average 0.33 eV too low (21%), and its energies to free an H atom 0.48 eV too high (18%). Some of the measured barriers count from H₂ dissolved in the oxide, which could move that first error by 0.1 eV (6%) either way. Those are all in Si, SiGe, SiC or SiO₂, and no other material's, passivant's or step's energy was checked. r²SCAN's anharmonic X–H stretches were on average 2.6% from 12 measured ones, some of them on free surfaces. That failed our check, as it did no better between like cases than predicting no change. Against 10 measured levels of dangling bonds at Si and SiC under SiO₂, HSE06 was 0.58 eV off on average (28% of the gap). That failed our check, as it did no better between like cases than predicting no change. On Si its +1/0 levels were on average 0.31 eV too low (28%), and its 0/−1 levels 0.13 eV too high (12%). On SiC those of a C adatom over a second-layer C, which may not be the measured centre, were 2.01 eV too high (62%). Against 46 measured levels of main-group defects in bulk crystals, placed in the middle of such stacks' channels, HSE06 gave a value for 43, and was 0.13 eV off on average (7% of the gap). That missed our marks, but beat predicting no change between like cases. Against 24 measured levels of transition metals placed likewise, HSE06 was 0.18 eV off on average (13% of the gap). That passed our check. Against 9 measured levels in insulators, which are less surely assigned, HSE06 gave a value for 7, and was 0.54 eV off on average (8% of the insulator's calculated gap), mostly too low. That missed our marks, but beat predicting no change between like cases. Against 36 measured valence offsets at insulators, HSE06 was 0.73 eV off on average (36% of their size), mostly too low. That missed our marks, but beat predicting no change between like cases. HSE06's isotropic hyperfine couplings were a median of 22% from 9 measured ones. That missed our marks, but beat predicting no change between like cases. For HfO₂/SiO₂ on Si₀.₇₅Ge₀.₂₅(001), the HSE06 barrier for holes from amorphous HfO₂ into amorphous SiO₂, as a mean over its interfaces, is 0.54 eV (53%) under the median of 2 laboratories' measurements. "], "members": [{"member": "a dangling bond on Si, backed by one Ge, one O and one Si, at H102, 0.6 Å into the Si₀.₇₅Ge₀.₂₅ from interface 1, the upper (001) face of Si₀.₇₅Ge₀.₂₅ under SiO₂", "note": "The stack was built round an H atom at this site, so a larger passivant may have less room than one that was there as the insulator grew.", "HSE06": 2.93, "HISS": 3.02, "r²SCAN": 3.13}, {"member": "a dangling bond on Si, backed by two Ge and one O, at H114, 0.4 Å into the Si₀.₇₅Ge₀.₂₅ from interface 4, the lower (001) face of Si₀.₇₅Ge₀.₂₅ under SiO₂", "note": "The stack was built round an H atom at this site, so a larger passivant may have less room than one that was there as the insulator grew.", "HSE06": 3.67, "HISS": 3.74, "r²SCAN": 3.86}, {"member": "a dangling bond on Si, backed by two Ge and one Si, at H116, 0.6 Å into the Si₀.₇₅Ge₀.₂₅ from interface 4, the lower (001) face of Si₀.₇₅Ge₀.₂₅ under SiO₂", "note": "The stack was built round an H atom at this site, so a larger passivant may have less room than one that was there as the insulator grew.", "HSE06": 2.21, "HISS": 2.29, "r²SCAN": 2.42}], "agreement": {"margin": 0.05, "all methods": {"on_each_member's_sign": {"agree": 3, "disagree": 0}, "on_each_pair's_order": {"agree": 3, "disagree": 0}}, "HISS against HSE06": {"on_each_member's_sign": {"agree": 3, "disagree": 0}, "on_each_pair's_order": {"agree": 3, "disagree": 0}, "mean_difference": 0.08, "mean_absolute_difference_as_percent_of_the_mean_size": 2.7, "mean_absolute_difference_in_changes_between_members_as_percent_of_their_mean_size": 1.4}, "r²SCAN against HSE06": {"on_each_member's_sign": {"agree": 3, "disagree": 0}, "on_each_pair's_order": {"agree": 3, "disagree": 0}, "mean_difference": 0.2, "mean_absolute_difference_as_percent_of_the_mean_size": 6.8, "mean_absolute_difference_in_changes_between_members_as_percent_of_their_mean_size": 1.4}}}, {"quantity": "the energy that passivation takes up, in eV, with atoms exchanged with their elements and the Fermi level at mid-gap in Si₀.₇₅Ge₀.₂₅", "methods_and_checks": ["Plane-wave PAW DFT, with waves that fade out about a cutoff of 510 eV and end at 561, the one k-point (¼, ¼, ¼) and 0.01 eV of Gaussian smearing. The meta-GGA r²SCAN and the screened hybrid HSE06 each relaxed all the atoms, at a fixed lattice. The learned potential PET-MAD proposed the forms. Each defect is in its lowest held charge, and a group such as OH is whole unless a note says otherwise. A layer's band edges are calculated apart, in the same functional on a k-mesh, and lined up by the potential at its inner atoms. They are the bulk material's, and lack a thin layer's confinement, though a monolayer's are those of the lone sheet. A crystal's have r²SCAN's shift from spin–orbit coupling, which nothing else has, and a glass's lie in the tails of its bands. Against 10 measured activation energies of H₂'s reaction with dangling bonds and of the H's loss, with zero-point terms, HSE06 was 0.35 eV off on average (16% of their size). That missed our marks, but beat predicting no change between like cases. The others' mean misses were: HISS 0.36 eV (17%), r²SCAN 0.39 eV (18%). At the Si and Ge of a channel, its barriers counted from H₂ in the gas were on average 0.33 eV too low (21%), and its energies to free an H atom 0.48 eV too high (18%). Some of the measured barriers count from H₂ dissolved in the oxide, which could move that first error by 0.1 eV (6%) either way. Those are all in Si, SiGe, SiC or SiO₂, and no other material's, passivant's or step's energy was checked. r²SCAN's anharmonic X–H stretches were on average 2.6% from 12 measured ones, some of them on free surfaces. That failed our check, as it did no better between like cases than predicting no change. Against 10 measured levels of dangling bonds at Si and SiC under SiO₂, HSE06 was 0.58 eV off on average (28% of the gap). That failed our check, as it did no better between like cases than predicting no change. On Si its +1/0 levels were on average 0.31 eV too low (28%), and its 0/−1 levels 0.13 eV too high (12%). On SiC those of a C adatom over a second-layer C, which may not be the measured centre, were 2.01 eV too high (62%). Against 46 measured levels of main-group defects in bulk crystals, placed in the middle of such stacks' channels, HSE06 gave a value for 43, and was 0.13 eV off on average (7% of the gap). That missed our marks, but beat predicting no change between like cases. Against 24 measured levels of transition metals placed likewise, HSE06 was 0.18 eV off on average (13% of the gap). That passed our check. Against 9 measured levels in insulators, which are less surely assigned, HSE06 gave a value for 7, and was 0.54 eV off on average (8% of the insulator's calculated gap), mostly too low. That missed our marks, but beat predicting no change between like cases. Against 36 measured valence offsets at insulators, HSE06 was 0.73 eV off on average (36% of their size), mostly too low. That missed our marks, but beat predicting no change between like cases. HSE06's isotropic hyperfine couplings were a median of 22% from 9 measured ones. That missed our marks, but beat predicting no change between like cases. For HfO₂/SiO₂ on Si₀.₇₅Ge₀.₂₅(001), the HSE06 barrier for holes from amorphous HfO₂ into amorphous SiO₂, as a mean over its interfaces, is 0.54 eV (53%) under the median of 2 laboratories' measurements. "], "members": [{"member": "a dangling bond on Si, backed by one Ge, one O and one Si, at H102, 0.6 Å into the Si₀.₇₅Ge₀.₂₅ from interface 1, the upper (001) face of Si₀.₇₅Ge₀.₂₅ under SiO₂", "note": "The stack was built round an H atom at this site, so a larger passivant may have less room than one that was there as the insulator grew.", "HSE06": -1.79, "HISS": -1.95, "r²SCAN": -1.98}, {"member": "a dangling bond on Si, backed by two Ge and one O, at H114, 0.4 Å into the Si₀.₇₅Ge₀.₂₅ from interface 4, the lower (001) face of Si₀.₇₅Ge₀.₂₅ under SiO₂", "note": "The stack was built round an H atom at this site, so a larger passivant may have less room than one that was there as the insulator grew.", "HSE06": -2.53, "HISS": -2.68, "r²SCAN": -2.71}, {"member": "a dangling bond on Si, backed by two Ge and one Si, at H116, 0.6 Å into the Si₀.₇₅Ge₀.₂₅ from interface 4, the lower (001) face of Si₀.₇₅Ge₀.₂₅ under SiO₂", "note": "The stack was built round an H atom at this site, so a larger passivant may have less room than one that was there as the insulator grew.", "HSE06": -1.07, "HISS": -1.22, "r²SCAN": -1.27}], "agreement": {"margin": 0.05, "all methods": {"on_each_member's_sign": {"agree": 3, "disagree": 0}, "on_each_pair's_order": {"agree": 3, "disagree": 0}}, "HISS against HSE06": {"on_each_member's_sign": {"agree": 3, "disagree": 0}, "on_each_pair's_order": {"agree": 3, "disagree": 0}, "mean_difference": -0.153, "mean_absolute_difference_as_percent_of_the_mean_size": 8.5, "mean_absolute_difference_in_changes_between_members_as_percent_of_their_mean_size": 0.7}, "r²SCAN against HSE06": {"on_each_member's_sign": {"agree": 3, "disagree": 0}, "on_each_pair's_order": {"agree": 3, "disagree": 0}, "mean_difference": -0.19, "mean_absolute_difference_as_percent_of_the_mean_size": 10.6, "mean_absolute_difference_in_changes_between_members_as_percent_of_their_mean_size": 1.4}}}]}